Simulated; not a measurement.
{"formula": "Ca2ScMgO", "space_group": "P4/mmm", "property": "Bader charges", "method": {"name": "r²SCAN, with Bader's analysis of the density", "program": "our DFT code", "known_error": "In our tests on over 100 crystals, our DFT code's and VASP's mean charges of an element differed by 0.01 e in the median, and by about 0.3 e at most, in perchlorates, where our DFT code's match a calculation with all the electrons."}, "notes": ["A Bader charge is not an oxidation state: in a salt it's usually smaller, and in an alloy it also counts how the atoms share the space.", "Our own script averages the atoms' charges, and gives any maximum of the density on a bond between two like atoms of a non-metal or metalloid to those atoms.", "Electrons between the atoms, as in an electride, count as an atom's unless the density has a maximum there."], "structure": {"cell": {"a": 5.18, "c": 4.225}, "sites": [["Ca", "2e", 0, 0.5, 0.5], ["Sc", "1a", 0, 0, 0], ["Mg", "1c", 0.5, 0.5, 0], ["O", "1b", 0, 0, 0.5]], "relaxed_in": "r²SCAN", "starting_structure": "a calculated one from the Alexandria database"}, "values": {"mean_charges_e": {"Ca": 1.23, "Sc": 0.51, "Mg": -1.41, "O": -1.56}, "mean_basin_volumes_Å3": {"Ca": 16.0, "Sc": 25.1, "Mg": 40.2, "O": 16.1}}, "ground_state": {"method": "r²SCAN", "program": "our DFT code", "energy_above_hull_meV_per_atom": 104, "magnetic_order": "none"}, "run_times": {"this_property": ["Our DFT code, r²SCAN single point with Bader charges (5 atoms, 768 k-points): 6 s on 4 vCPUs (AMD EPYC)."]}}